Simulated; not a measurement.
{"formula": "LaPd2Bi", "space_group": "Pmmn", "property": "Bader charges", "method": {"name": "r²SCAN, with Bader's analysis of the density", "program": "our DFT code", "known_error": "In our tests on over 100 crystals, our DFT code's and VASP's mean charges of an element differed by 0.01 e in the median, and by about 0.3 e at most, in perchlorates, where our DFT code's match a calculation with all the electrons."}, "notes": ["A Bader charge is not an oxidation state: in a salt it's usually smaller, and in an alloy it also counts how the atoms share the space.", "Our own script averages the atoms' charges, and gives any maximum of the density on a bond between two like atoms of a non-metal or metalloid to those atoms.", "Electrons between the atoms, as in an electride, count as an atom's unless the density has a maximum there.", "The values leave out spin–orbit coupling."], "values": {"mean_charges_e": {"La": 1.55, "Pd": -0.64, "Bi": -0.28}, "mean_basin_volumes_Å3": {"La": 21.8, "Pd": 21.2, "Bi": 27.9}}, "structure": {"origin_choice": 2, "cell": {"a": 4.861, "b": 7.058, "c": 5.366}, "sites": [["La", "2a", 0.25, 0.25, 0.1858], ["Pd", "4e", 0.25, 0.0341, 0.6387], ["Bi", "2b", 0.25, 0.75, 0.2504]], "relaxed_in": "r²SCAN", "starting_structure": "a calculated one from the Alexandria database"}, "ground_state": {"method": "r²SCAN", "program": "our DFT code", "energy_above_hull_meV_per_atom": 76, "magnetic_order": "none"}, "run_times": {"this_property": ["Our DFT code, r²SCAN single point with Bader charges (8 atoms, 480 k-points): 36 s on 4 vCPUs (Intel Xeon)."]}}